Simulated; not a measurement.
{"formula": "C4H4ClN3", "space_group": "P2_1/c", "property": "Bader charges", "method": {"name": "r²SCAN+rVV10, with Bader's analysis of the density", "program": "our DFT code", "known_error": "In our tests on over 100 crystals, our DFT code's and VASP's mean charges of an element differed by 0.01 e in the median, and by about 0.3 e at most, in perchlorates, where our DFT code's match a calculation with all the electrons."}, "notes": ["Sites are numbered by element in the order of the structure's list, and are given only where an element's atoms differ by 0.05 e or more.", "A Bader charge is not an oxidation state: in a salt it's usually smaller, and in an alloy it also counts how the atoms share the space.", "Our own script averages the atoms' charges, and gives any maximum of the density on a bond between two like atoms of a non-metal or metalloid to those atoms.", "The remaining notes are on the crystal's structure and ground state.", "In a crystal of molecules, the gap in r²SCAN+rVV10 was typically 35 to 45% narrower than by G₀W₀ in our tests."], "caution": "The crystal's structure or ground state is in some doubt; see the notes after the results.", "structure": {"cell": {"a": 7.057, "b": 6.555, "c": 10.996, "beta": 104.2}, "sites": [["C", "4e", 0.1772, 0.2181, 0.1331], ["C", "4e", 0.269, 0.1274, 0.7177], ["C", "4e", 0.2817, 0.5615, 0.0383], ["C", "4e", 0.3228, 0.5484, 0.1692], ["H", "4e", 0.0373, 0.5576, 0.6148], ["H", "4e", 0.1341, 0.0298, 0.2695], ["H", "4e", 0.2926, 0.151, 0.8179], ["H", "4e", 0.3906, 0.6744, 0.2274], ["N", "4e", 0.1263, 0.0395, 0.176], ["N", "4e", 0.1398, 0.2454, 0.0079], ["N", "4e", 0.1932, 0.0811, 0.4619], ["Cl", "4e", 0.3461, 0.7187, 0.4704]], "relaxed_in": "r²SCAN+rVV10", "starting_structure": "a measured one from the Crystallography Open Database"}, "values": {"mean_charges_e": {"C": 0.45, "H": 0.3, "N": -0.92, "Cl": -0.24}, "charges_of_unlike_sites_e": {"C1": 1.1, "C2": -0.02, "C3": 0.72, "C4": 0.02, "H1": 0.49, "H2": 0.48, "H3": 0.11, "H4": 0.11, "N1": -1.32, "N2": -0.7, "N3": -0.75}, "mean_basin_volumes_Å3": {"C": 9.1, "H": 4.2, "N": 14.2, "Cl": 27.4}}, "ground_state": {"method": "r²SCAN+rVV10", "program": "our DFT code", "energy_above_hull_meV_per_atom": 341, "magnetic_order": "none"}, "notes_on_the_results": {"notes": ["The remaining notes are on the crystal's structure and ground state.", "Its volume ends 8% smaller and its cell's a ends 6% shorter than in the measured structure from which it began. The calculation leaves out thermal and zero-point expansion.", "Another structure of this formula, a measured one (COD 2233704) in space group P2_1/c too, made of separate C₄H₄N₃Cl molecules whose atoms are bonded differently, lies 94 meV per atom below the crystal."]}, "run_times": {"this_property": ["Our DFT code, r²SCAN+rVV10 single point with Bader charges (48 atoms, 90 k-points): 34 s on 16 vCPUs (Intel Xeon)."]}}